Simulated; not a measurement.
{"formula": "Hf2RhGe2", "space_group": "P4/mbm", "property": "relaxed structure and formation energy", "method": {"name": "r²SCAN", "program": "dft", "known_error": "On alloys and other crystals with few anions or none in our tests, it missed measured formation enthalpies by 0.05 eV per atom and volumes by 1.5% on average. Its competing phases and elements may have used any of our builds. Put on one zero, their energies agreed within 0.13 meV per atom in nine of ten, but about one magnetic run in fifty ended in another state."}, "notes": ["A learned potential took the relaxation's first steps, and DFT finished it. No distortion of lower symmetry was looked for, except any that an order of spins or orbitals brings, so the crystal may be unstable against one.", "The values with spin–orbit coupling rest on a further run, with no atom moved. All the others leave it out.", "The hull is built from a list of measured and predicted phases of these elements, in the same method. Most of those were relaxed by a learned potential and then loosely by DFT, which in a few left the potential's cell as it was.", "In our tests the cohesive energies of 22 transition metals missed by 0.4 eV per atom on average, and a compound carries its elements' errors in proportion.", "The states at the Fermi level are averaged over about 0.1 eV.", "The formation energy is relative to hcp Hf, fcc Rh and diamond Ge.", "Our list of phases has no other structure of this formula, so none was compared."], "values": {"formation_energy_eV_per_atom": -0.805, "energy_above_hull_meV_per_atom": 33, "cohesive_energy_eV_per_atom": 5.99, "band_gap_eV": 0.0, "states_at_fermi_level_per_eV_per_atom": 0.4, "unenhanced_sommerfeld_coefficient_mJ_per_K2_per_mol_of_atoms": 0.95, "density_g_per_cm3": 11.78, "volume_Å3_per_atom": 17.06, "magnetic_order": "none", "formation_energy_with_spin_orbit_eV_per_atom": -0.803, "band_gap_with_spin_orbit_eV": 0.0, "states_at_fermi_level_with_spin_orbit_per_eV_per_atom": 0.41, "dimensions_of_bonding": 3, "is_polar": false, "nearest_neighbours_Å": {"Rh–Ge": 2.48, "Hf–Ge": 2.72}, "neighbours": {"Hf": "6 Ge (2 at 2.72 and 4 at 2.87 Å), 5 Hf (1 at 3.05 and 4 at 3.37 Å) and 4 Rh at 3.16 Å", "Rh": "4 Ge at 2.48 Å and 8 Hf at 3.16 Å [cuboctahedron]", "Ge": "2 Rh at 2.48 Å, 1 Ge at 2.51 Å and 6 Hf (2 at 2.72 and 4 at 2.87 Å)"}, "lowest_mixture_of_other_formulas": [{"formula": "HfRhGe", "space_group": "Pnma", "share_of_atoms": 0.6, "formation_energy_eV_per_atom": -0.935, "structure_is_from": "the Materials Project"}, {"formula": "Hf5Ge4", "space_group": "Pnma", "share_of_atoms": 0.3, "formation_energy_eV_per_atom": -0.763, "structure_is_from": "the Materials Project"}, {"formula": "HfGe2", "space_group": "Cmcm", "share_of_atoms": 0.1, "formation_energy_eV_per_atom": -0.479, "structure_is_from": "the Materials Project"}], "energy_above_that_mixture_meV_per_atom": 33}, "structure": {"cell": {"a": 6.406, "c": 4.158}, "sites": [["Hf", "4g", 0.1685, 0.6685, 0], ["Rh", "2b", 0, 0, 0.5], ["Ge", "4h", 0.3615, 0.8615, 0.5]], "relaxed_in": "r²SCAN", "before_relaxation": {"source": "a calculated one from the Alexandria database", "space_group": "P4/mbm", "cell": {"a": 6.455, "c": 4.17}, "sites": [["Hf", "4g", 0.1679, 0.6679, 0], ["Rh", "2b", 0, 0, 0.5], ["Ge", "4h", 0.3613, 0.8613, 0.5]]}}, "notes_on_the_results": {"notes": ["No lower state came from starting with parallel or opposed spins."]}, "run_times": {"relaxation_and_ground_state": ["The learned potential PET-MAD, first guess at the structure, which DFT may not use (10 atoms): 12 s on 4 vCPUs (Intel Xeon).", "r²SCAN single point, 10 runs: from 9 s (10 atoms, 180 k-points, light settings) to 49 s (20 atoms, 96 k-points, spin-polarised, light settings) on 4 vCPUs (Intel Xeon), summing to 3.7 min.", "r²SCAN single point, 2 runs (20 atoms, spin-polarised, light settings): 20 s (96 k-points) and 21 s (90 k-points) on 16 vCPUs.", "r²SCAN relaxation (10 atoms, 216 k-points, 5 steps): 13 s on 4 vCPUs (AMD EPYC).", "r²SCAN single point with band energies (10 atoms, 250 k-points, bands at 139 k-points): 14 s on 16 vCPUs (AMD EPYC).", "r²SCAN single point with density of states (10 atoms, 175 k-points, 1,400-point k-mesh for the density of states): 11 s on 16 vCPUs (AMD EPYC).", "r²SCAN+SOC single point with density of states (10 atoms, 175 k-points, 1,400-point k-mesh for the density of states): 34 s on 16 vCPUs (Intel Xeon).", "Together these used 43 vCPU-minutes."]}}